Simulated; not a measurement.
{"formula": "MnNi6Ge", "space_group": "P4/mmm", "property": "Bader charges", "method": {"name": "r²SCAN, with Bader's analysis of the density", "program": "our DFT code", "known_error": "In our tests on over 100 crystals, our DFT code's and VASP's mean charges of an element differed by 0.01 e in the median, and by about 0.3 e at most, in perchlorates, where our DFT code's match a calculation with all the electrons."}, "notes": ["A Bader charge is not an oxidation state: in a salt it's usually smaller, and in an alloy it also counts how the atoms share the space.", "Our own script averages the atoms' charges, and gives any maximum of the density on a bond between two like atoms of a non-metal or metalloid to those atoms.", "Electrons between the atoms, as in an electride, count as an atom's unless the density has a maximum there.", "The remaining notes are on the crystal's structure and ground state.", "r²SCAN can give a metal moments that are too large, or that the real one lacks, and can choose the wrong order."], "values": {"mean_charges_e": {"Mn": 0.69, "Ni": -0.15, "Ge": 0.18}, "mean_basin_volumes_Å3": {"Mn": 10.0, "Ni": 11.1, "Ge": 12.5}}, "structure": {"cell": {"a": 5.009, "c": 3.548}, "sites": [["Mn", "1a", 0, 0, 0], ["Ni", "2f", 0, 0.5, 0], ["Ni", "4k", 0.2505, 0.2505, 0.5], ["Ge", "1c", 0.5, 0.5, 0]], "relaxed_in": "r²SCAN", "starting_structure": "a calculated one from the Alexandria database"}, "ground_state": {"method": "r²SCAN", "program": "our DFT code", "energy_above_hull_meV_per_atom": 18, "magnetic_order": "ferromagnetic"}, "run_times": {"this_property": ["Our DFT code, r²SCAN single point with Bader charges (8 atoms, 980 k-points, spin-polarised): 1.9 min on 4 vCPUs (AMD EPYC)."]}}